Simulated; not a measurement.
{"formula": "Hf5Co4Pd", "space_group": "P4/mmm", "property": "relaxed structure and formation energy", "method": {"name": "r²SCAN", "program": "dft", "known_error": "On magnetic metals in our tests, it missed measured formation enthalpies by 0.08 eV per atom and volumes by 2% on average. Its competing phases and elements may have used any of our builds. Put on one zero, their energies agreed within 0.13 meV per atom in nine of ten, but about one magnetic run in fifty ended in another state."}, "notes": ["A learned potential took the relaxation's first steps, and DFT finished it. No distortion of lower symmetry was looked for, except any that an order of spins or orbitals brings, so the crystal may be unstable against one.", "The values with spin–orbit coupling rest on a further run, with no atom moved and the spins started along c. All the others leave it out.", "The hull is built from a list of measured and predicted phases of these elements, in the same method. Most of those were relaxed by a learned potential and then loosely by DFT, which in a few left the potential's cell as it was.", "In our tests the cohesive energies of 22 transition metals missed by 0.4 eV per atom on average, and a compound carries its elements' errors in proportion.", "The states at the Fermi level are averaged over about 0.1 eV.", "A label such as Hf1 counts that element's sites, in the structure's order.", "Our list of phases has no other structure of this formula, so none was compared.", "r²SCAN puts the magnetic metals Cr, Fe and Co too low in energy beside many of their compounds, so one that has been made can seem unstable, most of all where that element is among its competing phases. In our tests, the formation energies of CoSb, Co₂P, Zr₂Co, HfCo₂, FeGe, FeSi and Cr₃Si lay about 0.1 to 0.2 eV per atom above measured ones, but those of Pt's alloys with Cr or Fe (CrPt₃, FePt, FePt₃ and Fe₃Pt) lay about as far below.", "r²SCAN can give a metal moments that are too large, or that the real one lacks, and can choose the wrong order."], "structure": {"cell": {"a": 3.178, "c": 16.212}, "sites": [["Hf", "1a", 0, 0, 0], ["Hf", "2g", 0, 0, 0.1949], ["Hf", "2g", 0, 0, 0.3903], ["Co", "2h", 0.5, 0.5, 0.0979], ["Co", "2h", 0.5, 0.5, 0.2932], ["Pd", "1d", 0.5, 0.5, 0.5]], "relaxed_in": "r²SCAN", "before_relaxation": {"source": "a calculated one from the Alexandria database", "space_group": "P4/mmm", "cell": {"a": 3.159, "c": 16.247}, "sites": [["Hf", "1a", 0, 0, 0], ["Hf", "2g", 0, 0, 0.1938], ["Hf", "2g", 0, 0, 0.3867], ["Co", "2h", 0.5, 0.5, 0.0969], ["Co", "2h", 0.5, 0.5, 0.2904], ["Pd", "1d", 0.5, 0.5, 0.5]]}}, "values": {"formation_energy_eV_per_atom": -0.444, "energy_above_hull_meV_per_atom": 22, "cohesive_energy_eV_per_atom": 5.93, "band_gap_eV": 0.0, "states_at_fermi_level_per_eV_per_atom": 0.56, "unenhanced_sommerfeld_coefficient_mJ_per_K2_per_mol_of_atoms": 1.31, "density_g_per_cm3": 12.52, "volume_Å3_per_atom": 16.37, "magnetic_order": "antiferromagnetic", "kind_of_order_is_decided_in_this_method": true, "net_moment_μB_per_formula_unit": 0.0, "formation_energy_with_spin_orbit_eV_per_atom": -0.453, "band_gap_with_spin_orbit_eV": 0.0, "states_at_fermi_level_with_spin_orbit_per_eV_per_atom": 0.56, "dimensions_of_bonding": 3, "is_polar": false, "nearest_neighbours_Å": {"Hf–Co": 2.74, "Hf–Pd": 2.87}, "neighbours": {"Hf1": "8 Co at 2.75 Å and 6 Hf (2 at 3.16 and 4 at 3.18 Å)", "Hf2": "8 Co (4 at 2.74 and 4 at 2.76 Å) and 6 Hf (1 at 3.16, 1 at 3.17 and 4 at 3.18 Å)", "Hf3": "4 Co at 2.74 Å, 4 Pd at 2.87 Å and 6 Hf (1 at 3.17, 4 at 3.18 and 1 at 3.56 Å)", "Co1": "8 Hf (4 at 2.74 and 4 at 2.75 Å) and 6 Co (1 at 3.17 and 5 at 3.18 Å)", "Co2": "8 Hf (4 at 2.74 and 4 at 2.76 Å) and 5 Co (1 at 3.17 and 4 at 3.18 Å)", "Pd": "8 Hf at 2.87 Å and 4 Pd at 3.18 Å"}, "shortest_distances_of_other_pairs_Å": {"Co–Pd": 3.35}, "lowest_mixture_of_other_formulas": [{"formula": "HfCo", "space_group": "Pm-3m", "share_of_atoms": 0.8, "formation_energy_eV_per_atom": -0.412, "structure_is_from": "the Materials Project"}, {"formula": "HfPd", "space_group": "Cmcm", "share_of_atoms": 0.2, "formation_energy_eV_per_atom": -0.684, "structure_is_from": "the Materials Project"}], "energy_above_that_mixture_meV_per_atom": 22}, "notes_on_the_results": {"notes": ["The formation energy is relative to hcp Hf, ferromagnetic fcc Co (lower in r²SCAN than its usual form) and fcc Pd (ferromagnetic in r²SCAN, unlike the real metal; the moments lower that metal by about 10 meV per Pd atom)."]}, "run_times": {"relaxation_and_ground_state": ["The learned potential PET-OMat, first guess at the structure, which DFT may not use (10 atoms): 11 s on 4 vCPUs (AMD EPYC).", "r²SCAN single point, 9 runs (10 atoms): from 12 s (256 k-points, light settings) to 1.9 min (512 k-points, spin-polarised) on 4 vCPUs (Intel Xeon), summing to 7.0 min.", "r²SCAN single point, 23 runs (spin-polarised): from 19 s (20 atoms, 128 k-points, light settings) to 2.3 min (40 atoms, 144 k-points) on 16 vCPUs, summing to 16 min.", "r²SCAN relaxation, 4 runs (spin-polarised): from 16 s (10 atoms, 288 k-points, 6 steps) to 10 min (40 atoms, 144 k-points, 5 steps) on 16 vCPUs, summing to 24 min.", "r²SCAN single point with band energies (20 atoms, 256 k-points, bands at 113 k-points, spin-polarised): 2.9 min on 16 vCPUs (Intel Xeon).", "r²SCAN single point with density of states (20 atoms, 81 k-points, 648-point k-mesh for the density of states, spin-polarised): 47 s on 16 vCPUs (Intel Xeon).", "r²SCAN+SOC single point with density of states (20 atoms, 81 k-points, 648-point k-mesh for the density of states): 6.8 min on 16 vCPUs (Intel Xeon).", "Together these used 14 vCPU-hours."]}}